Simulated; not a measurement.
{"formula": "InSe", "space_group": "I4/mcm", "property": "Bader charges", "method": {"name": "r²SCAN+rVV10, with Bader's analysis of the density", "program": "our DFT code", "known_error": "In our tests on over 100 crystals, our DFT code's and VASP's mean charges of an element differed by 0.01 e in the median, and by about 0.3 e at most, in perchlorates, where our DFT code's match a calculation with all the electrons."}, "notes": ["Sites are numbered by element in the order of the structure's list, and are given only where an element's atoms differ by 0.05 e or more.", "A Bader charge is not an oxidation state: in a salt it's usually smaller, and in an alloy it also counts how the atoms share the space.", "Our own script averages the atoms' charges, and gives any maximum of the density on a bond between two like atoms of a non-metal or metalloid to those atoms."], "caution": "The crystal's structure or ground state is in some doubt; see the notes after the results.", "structure": {"cell": {"a": 8.034, "c": 6.779}, "sites": [["In", "4a", 0, 0, 0.25], ["In", "4b", 0, 0.5, 0.25], ["Se", "8h", 0.1754, 0.6754, 0]], "relaxed_in": "r²SCAN+rVV10", "starting_structure": "a calculated one from the Alexandria database"}, "values": {"mean_charges_e": {"In": 0.87, "Se": -0.87}, "charges_of_unlike_sites_e": {"In1": 0.63, "In2": 1.11}, "mean_basin_volumes_Å3": {"In": 22.8, "Se": 31.9}}, "ground_state": {"method": "r²SCAN+rVV10", "program": "our DFT code", "energy_above_hull_meV_per_atom": 98, "magnetic_order": "none"}, "notes_on_the_results": {"notes": ["The remaining notes are on the crystal's structure and ground state.", "The crystal lies 98 meV per atom above another structure of this formula, one from the Materials Project in space group R3m.", "In r²SCAN+rVV10, a gap as narrow as this crystal's is often half the real one, or less."]}, "run_times": {"this_property": ["Our DFT code, r²SCAN+rVV10 single point with Bader charges (8 atoms, 360 k-points): 26 s on 4 vCPUs (Intel Xeon)."]}}